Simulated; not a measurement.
{"formula": "La2PbSe", "space_group": "I4_1/amd", "property": "plasma frequency and Fermi velocity", "method": {"name": "r²SCAN+rVV10", "program": "The DFT code and BoltzTraP2 26.3.1", "known_error": "In our tests on 28 metals, its plasma frequencies missed the measured ones by 13% in the median and were mostly too high, most of all in the magnets Fe and FeSn, at 1.7 and 2.6 times the measured."}, "notes": ["BoltzTraP2 interpolated the bands from 3520 irreducible k-points. The sums over the Fermi surface are at 300 K, without spin–orbit coupling. The plasma frequency is Drude's, unscreened. All electrons are taken to have one mean free path λ, which isn't calculated. Correlations that make electrons heavier are left out."], "structure": {"origin_choice": 2, "cell": {"a": 6.372, "c": 12.726}, "sites": [["La", "8e", 0, 0.25, 0.1303], ["Pb", "4a", 0, 0.75, 0.125], ["Se", "4b", 0, 0.25, 0.375]], "relaxed_in": "r²SCAN+rVV10", "starting_structure": "a calculated one from the Alexandria database"}, "values": {"plasma_frequency_eV": 1.55, "rms_fermi_velocity_1e5_m_per_s": 3.79, "resistivity_times_mean_free_path_1e-16_ohm_m2": 81.0, "lowest_plasma_frequency_eV": 1.53, "highest_plasma_frequency_eV": 1.59, "resistivity_times_mean_free_path_along_best_axis_1e-16_ohm_m2": 73.4, "resistivity_times_mean_free_path_along_worst_axis_1e-16_ohm_m2": 85.4}, "ground_state": {"method": "r²SCAN+rVV10", "program": "dft", "energy_above_hull_meV_per_atom": 2, "magnetic_order": "none"}, "notes_on_the_results": {"notes": ["The plasma frequency is 1.53 eV in the ab plane and 1.59 along c, with a root mean square of 1.55. On their own k-mesh, these sums have 0.21 states per eV and atom at the Fermi level.", "The resistivity times λ is 85.4 × 10⁻¹⁶ Ω m² in the ab plane and 73.4 along c, with a harmonic mean of 81.0."]}, "run_times": {"this_property": ["r²SCAN+rVV10 single point with band energies (8 atoms, 200 k-points, bands at 38 k-points): 23 s on 4 vCPUs (Intel Xeon).", "r²SCAN+rVV10 single point with band energies, 11 runs (8 atoms, 200 k-points): from 11 s (bands at 89 k-points) to 2.9 min (bands at 1,760 k-points) on 16 vCPUs, summing to 7.1 min.", "BoltzTraP2, band interpolation and Boltzmann transport, 5 runs (8 atoms): from 4 s (9 bands, 183 irreducible k-points) to 13 s (9 bands, 1,221 irreducible k-points) on 4 vCPUs (AMD EPYC), summing to 32 s.", "BoltzTraP2, band interpolation and Boltzmann transport (8 atoms, 9 bands, 3,520 irreducible k-points): 47 s on 32 vCPUs (AMD EPYC).", "Together these used 2.4 vCPU-hours."]}}